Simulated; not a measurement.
{"formula": "(NH4)2S5", "space_group": "P2_1/c", "property": "spin–orbit splittings at the band edges", "method": {"name": "r²SCAN with spin–orbit coupling", "program": "dft", "known_error": "In our tests on 11 semiconductors with no atom heavier than tellurium, r²SCAN's split-off energies were typically 5% under the measured ones (in Carrier and Wei, arXiv:cond-mat/0403409), while its gaps are usually too narrow, and its spin splittings have had only one test against measurement (Sakano et al., arXiv:1205.3005)."}, "notes": ["The bands, and so the gap, were made self-consistent with spin–orbit coupling, with no atom moved.", "The crystal has an inversion, which with time reversal keeps every level twofold, so no band's spins are split.", "Coordinates of k are in the reciprocal axes of the conventional cell.", "The remaining notes are on the crystal's structure and ground state.", "In a crystal of molecules, the gap in r²SCAN+rVV10 was typically 35 to 45% narrower than by G₀W₀ in our tests."], "structure": {"cell": {"a": 5.317, "b": 16.006, "c": 9.31, "beta": 105.01}, "sites": [["N", "4e", 0.1462, 0.026, 0.2162], ["N", "4e", 0.2444, 0.1664, 0.5914], ["H", "4e", 0.022, 0.045, 0.2788], ["H", "4e", 0.0812, 0.5315, 0.6712], ["H", "4e", 0.0864, 0.1289, 0.5376], ["H", "4e", 0.1396, 0.0686, 0.131], ["H", "4e", 0.2259, 0.2252, 0.5429], ["H", "4e", 0.2397, 0.1706, 0.7021], ["H", "4e", 0.3351, 0.023, 0.2834], ["H", "4e", 0.4144, 0.1394, 0.5825], ["S", "4e", 0.1755, 0.1459, 0.9291], ["S", "4e", 0.2451, 0.6977, 0.3526], ["S", "4e", 0.2736, 0.5683, 0.073], ["S", "4e", 0.3898, 0.6825, 0.1702], ["S", "4e", 0.4377, 0.6113, 0.5098]], "relaxed_in": "r²SCAN+rVV10", "starting_structure": "a measured one from the Crystallography Open Database"}, "values": {"r²SCAN_gap_without_the_coupling_eV": 2.36, "r²SCAN_gap_with_the_coupling_eV": 2.36, "valence_top_at": "zone-boundary point k = (0.5, 0, 0)", "conduction_bottom_at": "near k = (0.47, 0, −0.28)", "valence_spin_splitting_meV": 0, "valence_spin_splitting_coefficient_α_eV_Å": 0, "conduction_spin_splitting_meV": 0, "conduction_spin_splitting_coefficient_α_eV_Å": 0}, "ground_state": {"method": "r²SCAN+rVV10", "program": "dft", "energy_above_hull_meV_per_atom": 0, "magnetic_order": "none"}, "notes_on_the_results": {"notes": ["Without the coupling, neither edge is a threefold level that lies clear of the other bands, so no split-off energy is given."]}, "run_times": {"this_property": ["r²SCAN single point, 2 runs (60 atoms): 8 s (12 k-points) and 15 s (56 k-points) on 16 vCPUs (AMD EPYC).", "r²SCAN single point with band energies, 2 runs (60 atoms, 12 k-points): 11 s (bands at 16 k-points) and 20 s (bands at 50 k-points) on 16 vCPUs (AMD EPYC).", "r²SCAN+SOC single point with band energies (60 atoms, 12 k-points, with a search for the band edges over many further k-points): 35 s on 16 vCPUs (AMD EPYC).", "Together these used 24 vCPU-minutes."]}}